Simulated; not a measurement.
{"material": "amorphous SiO₂/largely crystalline HfO₂ with an oxide layer of 50% Sc and 50% Tc", "family": "dipole layers between amorphous silica and largely crystalline hafnia", "design": {"dopant": "Sc", "codopant": "Tc", "share": 50}, "added_cations_1e14_per_cm2": {"Sc": 3.63, "Tc": 3.63}, "method": "Learned potentials made this structure. NEP89 quenched the two films, and PET-MAD relaxed them, and then, with every mass set to 25 u, melted the middle of the stack at 5000 K, held it at 3200 K for 4.5 ps, cooled it to 1400 K in 9 ps and then to 100 K, and relaxed it. r²SCAN at 500 eV (PAW, Γ point, dipole correction) then relaxed it for up to 12 steps, towards 0.12 eV/Å. Atoms tagged 0 stayed where the potentials put them, and those tagged 2 moved as one body. The undoped stacks' and crystalline oxides' values were calculated beforehand in the DFT code, with the same PAW files. A threshold shift is the vacuum step of a blank, which is the same stack with a layer of HfO₂, less this stack's. In trials with Tc alone, no chain of bonds joined the silica to the hafnia in 8 of 11 cells. The shift of such a cell is that of two separate faces with the oxide between them, and not of a bonded gate stack.", "check_against_measurements": "This method missed its check: for six elements, differences between mean shifts were 0.32 V off, where 0.25 was allowed and predicting no change gives 0.44. That supports a large change's direction, and not its size. The other quantities are unchecked. Measured with Sc alone, in other stacks: −0.05 V for a whole film of its oxide, with fixed charge taken out (Adachi et al., ECS Transactions 11(4), 157, 2007). No measured shift was compared for Tc.", "limits": "There is no silicon channel, gate metal or fixed charge, and the layer was put at the interface by hand. The potentials have no explicit long-range electrostatics. PET-MAD's energies favour large dipoles more than r²SCAN's do, so it probably exaggerates differences between layers. The slab's free faces can set its gap. The melt's height is fixed by an assumed volume for each oxide, which the added thickness mostly repeats.", "note": "This is one small glass. Its step scatters from glass to glass by 0.6 to 1.2 V, depending on the layer, so only the mean of many is a prediction. A state's shares are as the DFT code divides it among the atoms, and another division would give other shares.", "zero_of_the_shifts": "The blank only adds HfO₂ to HfO₂, which should shift nothing, yet its vacuum step lies 0.26 ± 0.05 V from that of the stack with no layer, for an unknown cause. So the zero of these shifts is unsure by about that much, and those from the blank were mostly more negative than the measured ones. This layer's mean shift is negative from the blank and positive from the stack with no layer, so the calculation doesn't show which way it moves a threshold.", "threshold_shift_of_all_cells_V": {"mean": -0.241, "standard_error": 0.084, "cells": 105, "mean_from_the_stack_with_no_layer": 0.039}, "left_out_of_the_mean_because": "the gap was under 0.2 eV", "r2SCAN": {"vacuum_step_hafnia_less_silica_eV": 0.207, "slab_gap_eV": 0.037, "highest_filled_state_shares": {"O": 0.96, "Si": 0.0, "Hf": 0.04, "Tc": 0.0, "Sc": 0.0}, "lowest_empty_state_shares": {"O": 0.46, "Si": 0.02, "Hf": 0.0, "Tc": 0.51, "Sc": 0.01}, "threshold_shift_V": -1.799, "largest_force_left_eV_per_angstrom": 0.362, "dopants": {"Sc": {"effective_coordination_number": 4.91, "oxygen_bond_angstrom": 2.081, "share_of_its_oxygens_on_Si": 0.42, "share_of_its_oxygens_on_Hf": 0.32}, "Tc": {"effective_coordination_number": 4.04, "oxygen_bond_angstrom": 1.729, "share_of_its_oxygens_on_Si": 0.24, "share_of_its_oxygens_on_Hf": 0.18}}, "Si_O_Si_bridges": 40, "oxygens_on_one_Si": 16, "O_O_bonds": 0}, "structure_from_the_learned_potentials": {"cell_angstrom": [10.5, 10.5, 31.0], "elements": "O O O Si O O Si O O Si Si Si O O Si Si O Si O Si O Si Si Si O O Si O Si O O O Si Si O O Si O O Si O O Si O O O O O O O O O O Si O Si Si O O Si O O O O O O O O Si O O O O O O O Hf Hf Hf Hf Hf Hf O Hf O Hf O O O O Hf O Hf O O O Hf O O Hf O O O O O O Hf Hf O O O O Hf Hf O O O O O O O O O O Hf O O O O O Hf Hf Hf Hf O Hf O Hf O O O O O Hf O Tc O O O O Sc O Tc Sc O O O O O Sc O O Tc Tc O O O Sc O O O O", "tags": "1001000010000011101111011111001000101000010000101111001100011000011101012112222121111112122211222211221111112121212121112122212122112222121212211111111111111111111111111111", "positions_angstrom": [[0.565, 0.554, 12.988], [1.394, 6.51, 7.752], [8.62, 4.161, 5.494], [1.037, 7.323, 11.569], [8.257, 10.079, 9.034], [5.277, 7.773, 5.966], [3.845, 8.242, 6.534], [9.301, 0.424, 6.933], [7.418, 7.216, 11.918], [4.896, 7.31, 9.245], [1.675, 0.043, 9.12], [8.517, 4.153, 8.622], [9.757, 8.275, 7.666], [2.667, 0.768, 8.083], [8.115, 10.356, 10.686], [7.671, 3.001, 10.906], [7.703, 3.605, 12.413], [6.628, 7.547, 6.82], [4.402, 5.878, 9.874], [4.016, 2.318, 11.845], [4.095, 1.988, 10.248], [1.693, 8.224, 17.806], [4.367, 3.67, 6.537], [1.852, 0.005, 12.171], [9.168, 9.784, 11.828], [2.353, 6.324, 11.516], [10.047, 9.054, 16.11], [9.24, 7.798, 16.643], [2.022, 5.938, 6.369], [6.277, 7.185, 8.387], [4.836, 8.346, 10.487], [3.202, 4.806, 6.403], [3.911, 0.792, 7.072], [8.727, 9.536, 7.584], [6.436, 2.837, 9.882], [3.847, 7.892, 8.138], [9.594, 10.411, 13.305], [3.892, 2.138, 6.114], [4.679, 3.568, 8.126], [0.535, 7.675, 8.472], [0.061, 2.708, 6.663], [9.776, 9.328, 14.512], [7.195, 4.681, 6.165], [7.486, 8.92, 6.752], [1.434, 8.998, 8.716], [0.747, 5.16, 5.652], [10.368, 6.65, 12.467], [3.81, 9.864, 6.292], [0.324, 7.276, 10.052], [8.205, 1.461, 11.0], [5.403, 2.946, 17.527], [9.774, 2.418, 17.776], [7.202, 4.192, 7.703], [10.064, 4.243, 6.314], [8.583, 1.032, 13.964], [3.8, 5.597, 11.4], [5.148, 2.332, 9.055], [7.341, 6.294, 6.104], [0.371, 0.977, 8.919], [8.289, 4.836, 15.413], [2.062, 0.215, 10.613], [2.702, 7.331, 5.78], [9.688, 4.899, 7.765], [8.979, 2.593, 8.739], [5.714, 4.137, 5.687], [3.712, 4.002, 11.812], [4.902, 6.485, 12.276], [8.388, 4.414, 10.227], [9.943, 1.676, 7.787], [7.905, 3.236, 15.412], [5.21, 1.019, 8.068], [2.984, 1.206, 12.578], [10.011, 0.879, 25.506], [2.461, 6.819, 17.58], [9.969, 4.361, 21.85], [1.262, 3.272, 23.49], [3.014, 4.689, 23.971], [1.262, 2.027, 25.078], [8.267, 7.271, 25.081], [9.382, 6.547, 18.261], [6.514, 4.69, 23.97], [8.216, 3.414, 21.257], [0.988, 10.29, 20.169], [8.489, 8.316, 21.308], [2.301, 4.462, 19.456], [2.888, 0.406, 19.613], [6.699, 9.828, 21.823], [8.273, 8.521, 23.498], [9.788, 4.75, 14.436], [1.263, 5.8, 23.69], [10.014, 9.936, 23.984], [1.265, 8.521, 23.497], [1.037, 5.305, 20.973], [8.533, 9.792, 19.793], [10.017, 8.568, 25.46], [3.013, 8.57, 25.454], [8.263, 2.025, 25.076], [3.011, 3.322, 25.446], [4.936, 7.314, 19.812], [6.523, 5.91, 20.288], [10.012, 3.32, 25.451], [4.762, 0.551, 23.687], [9.962, 9.574, 21.972], [5.586, 9.195, 16.92], [3.603, 1.896, 20.704], [2.278, 6.94, 20.614], [4.996, 8.699, 21.274], [3.454, 6.097, 19.127], [4.765, 5.804, 23.682], [10.494, 5.108, 19.209], [6.51, 3.321, 25.442], [2.944, 4.578, 21.901], [3.011, 9.938, 23.98], [6.953, 0.557, 20.216], [3.018, 6.127, 25.499], [6.647, 7.356, 21.692], [8.265, 0.548, 23.691], [10.229, 7.09, 21.328], [1.626, 8.81, 12.153], [6.491, 4.615, 21.895], [3.012, 0.881, 25.502], [8.016, 7.187, 19.528], [1.261, 0.549, 23.693], [4.76, 3.278, 23.487], [6.512, 9.939, 23.979], [5.149, 3.778, 14.943], [6.514, 6.128, 25.498], [8.865, 1.759, 20.266], [8.269, 3.272, 23.489], [8.265, 5.801, 23.687], [10.048, 0.694, 18.999], [4.565, 3.423, 21.337], [4.761, 2.027, 25.072], [4.766, 7.274, 25.077], [10.014, 6.126, 25.503], [10.014, 4.687, 23.975], [0.57, 2.496, 15.223], [1.265, 7.272, 25.082], [5.496, 8.838, 13.429], [6.516, 8.57, 25.451], [3.078, 9.508, 21.638], [4.764, 8.526, 23.495], [6.51, 0.881, 25.5], [1.149, 8.609, 21.294], [6.418, 2.229, 21.122], [4.495, 3.937, 16.514], [4.664, 5.525, 17.15], [1.468, 1.65, 18.746], [2.798, 3.47, 16.58], [3.99, 0.794, 17.595], [9.243, 1.754, 16.044], [8.516, 5.296, 16.9], [5.561, 0.356, 17.043], [8.655, 5.684, 12.638], [0.758, 5.016, 16.61], [7.584, 5.738, 14.306], [6.743, 9.669, 11.208], [6.905, 0.834, 18.083], [2.115, 4.744, 14.096], [1.011, 3.545, 18.224], [5.911, 0.987, 15.47], [0.378, 7.962, 18.758], [5.918, 8.11, 12.002], [0.891, 4.212, 15.093], [4.919, 4.717, 19.785], [1.15, 8.866, 16.392], [9.641, 10.451, 16.96], [6.864, 2.298, 13.839], [5.096, 10.19, 19.877], [2.744, 9.167, 18.567], [7.893, 4.568, 19.74], [5.412, 2.085, 12.6]]}, "structure_after_r2SCAN": {"cell_angstrom": [10.5, 10.5, 31.0], "elements": "O O O Si O O Si O O Si Si Si O O Si Si O Si O Si O Si Si Si O O Si O Si O O O Si Si O O Si O O Si O O Si O O O O O O O O O O Si O Si Si O O Si O O O O O O O O Si O O O O O O O Hf Hf Hf Hf Hf Hf O Hf O Hf O O O O Hf O Hf O O O Hf O O Hf O O O O O O Hf Hf O O O O Hf Hf O O O O O O O O O O Hf O O O O O Hf Hf Hf Hf O Hf O Hf O O O O O Hf O Tc O O O O Sc O Tc Sc O O O O O Sc O O Tc Tc O O O Sc O O O O", "tags": "1001000010000011101111011111001000101000010000101111001100011000011101012112222121111112122211222211221111112121212121112122212122112222121212211111111111111111111111111111", "positions_angstrom": [[0.649, 0.535, 12.892], [1.394, 6.51, 7.752], [8.62, 4.161, 5.494], [1.104, 7.29, 11.558], [8.257, 10.079, 9.034], [5.277, 7.773, 5.966], [3.845, 8.242, 6.534], [9.301, 0.424, 6.933], [7.461, 7.19, 11.9], [4.896, 7.31, 9.245], [1.675, 0.043, 9.12], [8.517, 4.153, 8.622], [9.757, 8.275, 7.666], [2.667, 0.768, 8.083], [8.155, 10.346, 10.675], [7.669, 2.984, 10.892], [7.746, 3.585, 12.387], [6.628, 7.547, 6.82], [4.43, 5.876, 9.86], [4.112, 2.26, 11.818], [4.086, 1.972, 10.216], [2.1, 8.08, 17.466], [4.367, 3.67, 6.537], [1.954, -0.038, 12.144], [9.266, 9.756, 11.726], [2.398, 6.255, 11.511], [10.385, 8.882, 15.892], [9.623, 7.592, 16.412], [2.022, 5.938, 6.369], [6.277, 7.185, 8.387], [4.887, 8.351, 10.48], [3.202, 4.806, 6.403], [3.911, 0.792, 7.072], [8.727, 9.536, 7.584], [6.448, 2.835, 9.854], [3.847, 7.892, 8.138], [9.712, 10.331, 13.227], [3.892, 2.138, 6.114], [4.679, 3.568, 8.126], [0.535, 7.675, 8.472], [0.061, 2.708, 6.663], [9.98, 9.177, 14.326], [7.195, 4.681, 6.165], [7.486, 8.92, 6.752], [1.434, 8.998, 8.716], [0.747, 5.16, 5.652], [10.428, 6.628, 12.445], [3.81, 9.864, 6.292], [0.372, 7.248, 10.045], [8.206, 1.445, 10.999], [5.856, 2.805, 17.256], [10.138, 2.25, 17.545], [7.202, 4.192, 7.703], [10.064, 4.243, 6.314], [8.687, 0.896, 13.909], [3.858, 5.559, 11.385], [5.148, 2.332, 9.055], [7.341, 6.294, 6.104], [0.371, 0.977, 8.919], [8.461, 4.685, 15.275], [2.124, 0.204, 10.59], [2.702, 7.331, 5.78], [9.688, 4.899, 7.765], [8.979, 2.593, 8.739], [5.714, 4.137, 5.687], [3.886, 3.969, 11.771], [4.945, 6.496, 12.256], [8.385, 4.418, 10.219], [9.943, 1.676, 7.787], [8.024, 3.117, 15.293], [5.21, 1.019, 8.068], [3.098, 1.14, 12.566], [10.475, 0.754, 25.126], [2.833, 6.658, 17.237], [10.44, 4.224, 21.478], [1.726, 3.147, 23.111], [3.479, 4.564, 23.592], [1.726, 1.902, 24.698], [8.732, 7.146, 24.702], [9.806, 6.377, 18.057], [6.978, 4.565, 23.591], [8.686, 3.322, 20.894], [1.466, 10.138, 19.872], [8.937, 8.195, 20.972], [2.796, 4.301, 19.092], [3.338, 0.252, 19.301], [7.142, 9.74, 21.431], [8.737, 8.396, 23.119], [9.866, 4.515, 14.133], [1.728, 5.675, 23.311], [10.479, 9.81, 23.604], [1.73, 8.396, 23.118], [1.536, 5.127, 20.637], [8.994, 9.682, 19.454], [10.482, 8.443, 25.081], [3.477, 8.444, 25.074], [8.727, 1.899, 24.696], [3.476, 3.197, 25.067], [5.373, 7.202, 19.438], [6.96, 5.81, 19.943], [10.476, 3.195, 25.072], [5.227, 0.426, 23.308], [10.421, 9.432, 21.598], [5.883, 8.972, 16.684], [4.108, 1.75, 20.331], [2.724, 6.783, 20.257], [5.474, 8.585, 20.883], [3.896, 5.971, 18.765], [5.229, 5.679, 23.303], [10.999, 4.94, 18.861], [6.975, 3.196, 25.062], [3.417, 4.446, 21.522], [3.476, 9.813, 23.601], [7.43, 0.457, 19.84], [3.482, 6.002, 25.12], [7.064, 7.248, 21.359], [8.73, 0.422, 23.312], [10.655, 6.938, 20.954], [1.736, 8.768, 12.115], [6.954, 4.497, 21.515], [3.477, 0.756, 25.123], [8.408, 7.134, 19.2], [1.725, 0.424, 23.314], [5.225, 3.152, 23.108], [6.977, 9.813, 23.6], [5.412, 3.539, 14.64], [6.979, 6.002, 25.119], [9.329, 1.629, 19.985], [8.733, 3.147, 23.11], [8.73, 5.675, 23.308], [10.513, 0.52, 18.761], [5.044, 3.295, 20.958], [5.226, 1.902, 24.692], [5.23, 7.148, 24.698], [10.478, 6.0, 25.124], [10.479, 4.562, 23.596], [0.626, 2.215, 15.055], [1.729, 7.147, 24.703], [5.612, 8.773, 13.458], [6.98, 8.444, 25.072], [3.568, 9.376, 21.218], [5.228, 8.401, 23.116], [6.975, 0.756, 25.121], [1.6, 8.434, 20.943], [6.878, 2.143, 20.687], [4.868, 3.732, 16.258], [5.025, 5.354, 16.797], [1.905, 1.502, 18.458], [3.228, 3.186, 16.404], [4.378, 0.681, 17.34], [9.141, 1.517, 16.125], [8.972, 5.098, 16.696], [5.919, 0.126, 16.833], [8.712, 5.639, 12.553], [1.19, 4.703, 16.167], [7.728, 5.668, 14.259], [6.801, 9.649, 11.271], [7.444, 0.698, 17.629], [2.179, 4.105, 13.644], [1.486, 3.368, 17.908], [6.17, 0.736, 15.234], [0.807, 7.839, 18.46], [5.974, 8.085, 11.997], [0.931, 3.858, 14.709], [5.385, 4.607, 19.41], [1.504, 8.694, 16.056], [10.022, 10.262, 16.757], [6.982, 2.169, 13.737], [5.618, 10.055, 19.382], [3.166, 9.042, 18.184], [8.412, 4.544, 19.398], [5.548, 1.955, 12.445]]}, "run_times": ["melt and quench of 2 cells with the learned potential PET-MAD, 64 runs (172 atoms): 2,296 to 7,483 s each on 4 vCPUs (AMD EPYC, Intel Xeon).", "r²SCAN relaxation, 128 runs (172 atoms): 174 to 1,281 s each on 16 vCPUs (AMD EPYC, Intel Xeon).", "HSE06 single point, 4 runs (172 atoms): 741 to 2,002 s each on 16 vCPUs (AMD EPYC, Intel Xeon)."]}